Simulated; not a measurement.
{"formula": "Li4Tm3YSe8", "space_group": "R-3m", "property": "band gap", "method": {"name": "HSE06, without phonons or spin–orbit coupling", "program": "our DFT code", "known_error": "In our tests on six semiconductors with 4f electrons in the core, HSE06's gap was narrower than the measured one, mostly an edge of absorption, by 0.35 eV on average and by up to 0.6."}, "notes": ["Whether the gap is direct is left open, since the calculated cell is nearly 4 copies of a smaller one, whose bands it folds together.", "Real 4f levels can lie within the gap, and absorb light below it.", "The remaining notes are on the crystal's structure and ground state.", "Tm is calculated as trivalent, with its 4f electrons held in the core, so their moment and levels are left out. Its PAW file is pslibrary's, regenerated with an added f projector that was set by agreement with VASP.", "Tm's empty 4f level may really lie below the conduction band, and narrow the gap."], "values": {"band_gap_eV": 2.44, "gap_type": null, "least_direct_gap_eV": null}, "structure": {"cell": {"a": 8.034, "c": 19.423}, "sites": [["Li", "3a", 0, 0, 0], ["Li", "9e", 0.5, 0, 0], ["Tm", "9d", 0.5, 0, 0.5], ["Y", "3b", 0, 0, 0.5], ["Se", "6c", 0, 0, 0.2493], ["Se", "18h", 0.165, 0.835, 0.0834]], "relaxed_in": "r²SCAN", "starting_structure": "a calculated one from the Alexandria database"}, "ground_state": {"method": "r²SCAN", "program": "our DFT code", "energy_above_hull_meV_per_atom": 1, "band_gap_eV": 2.05, "magnetic_order_without_4f_moments": "none"}, "run_times": {"this_property": ["Our DFT code, HSE06 single point with band energies (16 atoms, 3×3×3 k-mesh, bands at 3 k-points): 2.4 min on 16 vCPUs (Intel Xeon)."]}}